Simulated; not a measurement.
{"formula": "SrPdP", "space_group": "P6_3/mmc", "property": "electric field gradients and quadrupole couplings", "method": {"name": "r²SCAN", "program": "dft", "known_error": "In our tests on 74 crystals, 83 quadrupole couplings of various elements lay typically 10% from the measured ones, and within 25% four times in five, though small ones can be far off."}, "notes": ["The gradients are for atoms at rest. Vzz is the tensor's principal value of largest size. A coupling is the size of eQVzz/h, for the isotope's tabulated quadrupole moment Q (Stone, IAEA, INDC(NDS)-0833, 2021)."], "caution": "Some of these results are doubtful; see the notes after them.", "structure": {"cell": {"a": 4.135, "c": 8.932}, "sites": [["Sr", "2a", 0, 0, 0], ["Pd", "2c", "1/3", "2/3", 0.25], ["P", "2d", "1/3", "2/3", 0.75]], "relaxed_in": "r²SCAN", "starting_structure": "a calculated one from the Materials Cloud three-dimensional crystals database, as copied in the data set Massive Atomic Diversity"}, "values": {"sites": {"Sr": {"Vzz_1e21_V_per_m2": -3.11, "asymmetry": 0.0, "Vzz_axis": "along c", "isotope": "87Sr", "quadrupole_coupling_size_MHz": 22.9, "highest_NQR_line_MHz": 3.82}, "Pd": {"Vzz_1e21_V_per_m2": null}, "P": {"Vzz_1e21_V_per_m2": -4.84, "asymmetry": 0.0}}}, "ground_state": {"method": "r²SCAN", "program": "dft", "energy_above_hull_meV_per_atom": 0, "magnetic_order": "none"}, "notes_on_the_results": {"notes": ["In 10²¹ V/m², Vzz comes out as +6.64 (asymmetry 0.00) at Pd. That isn't given as a value, since it's what is left of large parts that cancel, on which our codes have disagreed.", "At P, a coarser mesh of k-points may change the gradient by up to a quarter, or by 0.04 × 10²¹ V/m² where it is small."]}, "run_times": {"this_property": ["r²SCAN single point with electric field gradients, 2 runs (6 atoms): 5 s (1,575 k-points) and 10 s (3,600 k-points) on 4 vCPUs (AMD EPYC)."]}}